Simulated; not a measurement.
{"formula": "Y5InGa2", "space_group": "I4/mcm", "property": "magnetic ground state among collinear orders", "method": {"name": "r²SCAN", "program": "dft", "known_error": "On metals with no moment on V to Ni or in an f shell in our tests, it told rightly whether a magnet has a net moment or is an antiferromagnet in 4 of 7, gave moments to 7 of 18 that have no magnetic order, and made weak magnets' moments several times too large. Its competing phases and elements may have used any of our builds. Put on one zero, their energies agreed within 0.13 meV per atom in nine of ten, but about one magnetic run in fifty ended in another state."}, "notes": ["The moments are spins alone, and a site's is that within a sphere whose radius is about 0.4 of its atom's shortest bond.", "A label such as Y1 counts that element's sites, in the structure's order.", "The polarisation is averaged over about 0.1 eV."], "caution": "Some of these results are doubtful; see the notes after them.", "structure": {"cell": {"a": 7.771, "c": 14.323}, "sites": [["Y", "4c", 0, 0, 0], ["Y", "16l", 0.168, 0.668, 0.1424], ["In", "4a", 0, 0, 0.25], ["Ga", "8h", 0.3767, 0.8767, 0]], "relaxed_in": "r²SCAN", "starting_structure": "a calculated one from the Alexandria database"}, "values": {"magnetic_order": "ferromagnetic", "kind_of_order_is_decided_in_this_method": false, "net_moment_μB_per_formula_unit": 1.28, "magnetisation_T": 0.069, "site_moments_μB": {"Y1": 0.03, "Y2": 0.11}, "spin_polarisation_at_fermi_level_percent": 23, "list_of_orders": [{"order": "parallel spins", "energy_meV_per_magnetic_atom": 0}, {"order": "no moments", "energy_meV_per_magnetic_atom": 5.6}]}, "ground_state": {"method": "r²SCAN", "program": "dft", "energy_above_hull_meV_per_atom": 0}, "notes_on_the_results": {"notes": ["By their coarse meshes of k-points, the list's energies can be several meV off.", "The magnetic order is undecided, since a rougher run with opposed spins, which are slight within the atomic spheres, ended near or below parallel spins and wasn't followed up. The values are for the lowest of the other states. DFT often gives a metal weak moments that the real one lacks, so this one's may not be real.", "No state is clearly lower than this one, of those found from seven collinear starts. The list's distances and energies, per magnetic atom, are from rougher runs with fewer k-points, on the structure relaxed from parallel spins. With the full k-points, and relaxed only where that promised a gain, the best other state lies 6.0 meV per magnetic atom higher. One rougher run, whose opposed spins are slight within the atomic spheres, ended 1.7 meV per magnetic atom above parallel spins, and isn't counted among the other states. So parallel spins may lead by less or not at all. The atoms that count as magnetic here are 4/5 of the Y."]}}